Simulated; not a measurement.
{"formula": "Ti5RhGa2", "space_group": "I4/mmm", "property": "plasma frequency and Fermi velocity", "method": {"name": "r²SCAN", "program": "The DFT code and BoltzTraP2 26.3.1", "known_error": "In our tests on 28 metals, its plasma frequencies missed the measured ones by 13% in the median and were mostly too high, most of all in the magnets Fe and FeSn, at 1.7 and 2.6 times the measured."}, "notes": ["BoltzTraP2 interpolated the bands from 4606 irreducible k-points. The sums over the Fermi surface are at 300 K, without spin–orbit coupling, averaged over magnetic domains. The plasma frequency is Drude's, unscreened. All electrons are taken to have one mean free path λ, which isn't calculated. Correlations that make electrons heavier are left out.", "These are the figures of the magnetic order that is given, and can change much with that order."], "caution": "The crystal's structure or ground state is in some doubt; see the notes after the results.", "structure": {"cell": {"a": 4.546, "c": 12.042}, "sites": [["Ti", "2a", 0, 0, 0], ["Ti", "8g", 0, 0.5, 0.1219], ["Rh", "2b", 0, 0, 0.5], ["Ga", "4e", 0, 0, 0.2462]], "relaxed_in": "r²SCAN", "starting_structure": "a calculated one from the Alexandria database"}, "values": {"plasma_frequency_eV": 2.12, "rms_fermi_velocity_1e5_m_per_s": 2.08, "resistivity_times_mean_free_path_1e-16_ohm_m2": 23.6, "lowest_plasma_frequency_eV": 2.11, "highest_plasma_frequency_eV": 2.15, "resistivity_times_mean_free_path_along_best_axis_1e-16_ohm_m2": 23.2, "resistivity_times_mean_free_path_along_worst_axis_1e-16_ohm_m2": 23.8}, "ground_state": {"method": "r²SCAN", "program": "dft", "energy_above_hull_meV_per_atom": 126, "magnetic_order": "antiferromagnetic"}, "notes_on_the_results": {"notes": ["The plasma frequency is 2.11 eV in the ab plane and 2.15 along c, with a root mean square of 2.12. On their own k-mesh, these sums have 0.62 states per eV and atom at the Fermi level.", "The resistivity times λ is 23.8 × 10⁻¹⁶ Ω m² in the ab plane and 23.2 along c, with a harmonic mean of 23.6.", "The remaining notes are on the crystal's structure and ground state.", "Only some starts reach its moments, and DFT often gives such a metal moments that the real one lacks, so this one's may not be real."]}, "run_times": {"this_property": ["r²SCAN single point with band energies, 21 runs (16 atoms, 400 k-points, spin-polarised): from 35 s (bands at 86 k-points) to 3.9 min (bands at 320 k-points) on 16 vCPUs, summing to 47 min.", "BoltzTraP2, band interpolation and Boltzmann transport, 4 runs (16 atoms, 22 bands): from 6 s (86 irreducible k-points) to 25 s (1,690 irreducible k-points) on 4 vCPUs (AMD EPYC), summing to 44 s.", "BoltzTraP2, band interpolation and Boltzmann transport (16 atoms, 22 bands, 4,606 irreducible k-points): 62 s on 32 vCPUs (AMD EPYC).", "Together these used 13 vCPU-hours."]}}